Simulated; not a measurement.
{"formula": "LaInSnBi", "space_group": "Pmmm", "property": "optical response and colour of a metal", "method": {"name": "r²SCAN+rVV10", "program": "dft", "known_error": "In our tests on 21 metals, its reflectance near 633 nm missed the measured one by 4 percentage points in the median, but by 19 to 28 in copper, TiN and AuAl₂, and in an earlier test by 38 in VN."}, "notes": ["The spectrum is that of independent particles, without local fields or spin–orbit coupling. The free electrons' damping isn't calculated, but taken as 0.1 eV. The transitions between bands are smeared by 0.1 eV, and their lifetimes, which would smooth peaks and dips, are left out.", "A reflectance is a flat surface's at normal incidence, and the colour is that of its mirror reflection in daylight. They and ε are means over polarisations. The film is free-standing and has that mean ε, and the sunlight is AM1.5G. The sphere is far smaller than the wavelength, and a value for a range is a mean over photon energy.", "r²SCAN+rVV10 misplaces the f levels of La, so the transitions from or to them are unreliable.", "The lowest plasmon is taken as the first energy at which ε₁ rises through zero with an ε₂ under 2, or under 5 if that zero is sharp. The strongest peak of energy loss can lie far higher. Over 8 eV ε₁ often grazes zero, so the plasmon can be many eV wide, and another zero could have counted. Its energy hasn't been tested against measurement."], "values": {"unscreened_plasma_energy_of_free_electrons_eV": 6.6, "least_unscreened_plasma_energy_over_polarisations_eV": 5.34, "polarisation_of_plasmon_and_onset": "along c", "lowest_plasmon_eV": 12.47, "interband_onset_eV": null, "reflectance_percent": {"450 nm": 60, "550 nm": 66, "633 nm": 69, "650 nm": 70}, "permittivity_at_633_nm": {"ε1": -13, "ε2": 17}, "interband_ε2": {"0.5 eV": 82, "0.75 eV": 68, "1 eV": 46, "1.25 eV": 33, "1.5 eV": 21, "2 eV": 17, "3 eV": 13, "5 eV": 6.3}, "plasmonic_quality_−ε1/ε2_at_633_nm": 0.74, "colour_CIELAB": {"L*": 85, "a*": 1, "b*": 5, "C*": 5}, "sunlight_absorbed_by_an_opaque_piece_percent": 26, "daylight_through_a_10_nm_film_percent": 25, "width_of_hyperbolic_range_eV": 0.0, "absorption_of_a_small_sphere_in_water_um2_per_um3": {"400 to 700 nm": 16, "700 to 1350 nm": 2.8}, "mean_interband_ε2_from_800_to_2500_nm": 49}, "structure": {"cell": {"a": 4.729, "b": 4.873, "c": 4.912}, "sites": [["La", "1a", 0, 0, 0], ["In", "1g", 0, 0.5, 0.5], ["Sn", "1d", 0.5, 0, 0.5], ["Bi", "1f", 0.5, 0.5, 0]], "relaxed_in": "r²SCAN+rVV10", "starting_structure": "a calculated one from the Alexandria database"}, "ground_state": {"method": "r²SCAN+rVV10", "program": "dft", "energy_above_hull_meV_per_atom": 24, "magnetic_order": "none"}, "notes_on_the_results": {"notes": ["The free electrons' plasma energy is 6.60 eV (5.3 along a, 6.7 along b and 7.5 along c). The plasmon is given for light polarised along c, where the crystal conducts best. With the transitions between bands, the lowest plasmon lies at 12.47 eV, where that polarisation's ε₁ rises through zero and ε₂, with the free electrons' part, is 0.48.", "For light polarised along c, the ε₂ of the transitions between bands is already over 1 at 0.3 eV, the lowest energy that is looked at, so no onset is given. A clear window, in which it stays under 1 just above the plasmon, is looked for only where the plasmon lies under 5 eV.", "At 633 nm, depending on the polarisation, it reflects 63% along a, 73% along b and 72% along c, a contrast of 9 points by the unrounded values.", "The absorption of a small sphere of it in water has no strong, clear peak between 0.5 and 5 eV, but rises to 84 μm² per μm³ by 5 eV. The sphere's plasmon needs ε₁ near −3.5 and a small ε₂."]}, "run_times": {"this_property": ["r²SCAN+rVV10 single point with independent-particle optics (4 atoms, 560 k-points, 280-point k-mesh for the optics, 72 bands, k·p interpolation between the k-points): 63 s on 4 vCPUs (AMD EPYC)."]}}